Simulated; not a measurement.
{"formula": "RbUOS2", "space_group": "P2_1/m", "property": "Bader charges", "method": {"name": "r²SCAN+rVV10, with Bader's analysis of the density", "program": "our DFT code", "known_error": "In our tests on over 100 crystals, our DFT code's and VASP's mean charges of an element differed by 0.01 e in the median, and by about 0.3 e at most, in perchlorates, where our DFT code's match a calculation with all the electrons."}, "notes": ["A Bader charge is not an oxidation state: in a salt it's usually smaller, and in an alloy it also counts how the atoms share the space.", "Our own script averages the atoms' charges, and gives any maximum of the density on a bond between two like atoms of a non-metal or metalloid to those atoms.", "The values leave out spin–orbit coupling.", "The remaining notes are on the crystal's structure and ground state.", "A partly filled 5f shell has several states in r²SCAN, and a calculation can end in one that is up to 0.1 eV per atom above the lowest, with another gap and another ranking of the magnetic orders.", "The ground state's moments on uranium are the spins alone, without the orbital moments that spin–orbit coupling brings. The real moments on uranium, and their order, may be quite different, or they may vanish.", "r²SCAN puts the filled 5f levels of uranium too high and the empty ones too low, so the real gap may be much wider than r²SCAN's.", "With spin–orbit coupling a gap in r²SCAN+rVV10 is usually too narrow, so it needn't be nearer the real one than the gap without.", "r²SCAN+rVV10 can choose the wrong magnetic order, or give one to a crystal that really has none."], "structure": {"cell": {"a": 7.606, "b": 4.105, "c": 8.802, "beta": 104.98}, "sites": [["Rb", "2e", 0.1936, 0.25, 0.3166], ["U", "2e", 0.3133, 0.25, 0.8253], ["O", "2e", 0.063, 0.25, 0.7674], ["S", "2e", 0.6565, 0.25, 0.3598], ["S", "2e", 0.678, 0.25, 0.9591]], "relaxed_in": "r²SCAN+rVV10", "starting_structure": "a calculated one from the Alexandria database"}, "values": {"mean_charges_e": {"Rb": 0.85, "U": 2.38, "O": -1.05, "S": -1.09}, "mean_basin_volumes_Å3": {"Rb": 27.7, "U": 18.5, "O": 18.9, "S": 33.3}}, "ground_state": {"method": "r²SCAN+rVV10", "program": "our DFT code", "energy_above_hull_meV_per_atom": 56, "magnetic_order": "antiferromagnetic"}, "run_times": {"this_property": ["Our DFT code, r²SCAN+rVV10 single point with Bader charges (20 atoms, 72 k-points, spin-polarised): 1.7 min on 16 vCPUs (Intel Xeon)."]}}